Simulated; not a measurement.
{"formula": "W", "space_group": "Im-3m", "property": "the elastic constants, and the bulk, shear and Young's moduli", "method": {"name": "small strains, starting from the crystal as relaxed in BLYP", "program": "our DFT code", "run_in": "BLYP", "as_run": ["Our DFT code strained the relaxed crystal, in BLYP."], "in_general": "The cell is strained slightly along each independent direction, its atoms are relaxed, and the elastic constants are read from the stresses, in the ground state's own method and magnetic order. The moduli are Hill's means for a dense polycrystal at 0 K. They say how a perfect crystal gives at first, and nothing of when it yields or breaks. Our DFT code, VASP or ABINIT gives the forces and stresses, and our own scripts fit the constants to them. Outside our DFT code they also relax the atoms, and they correct VASP's stress for its cutoff."}, "notes": ["Our DFT code strained the relaxed crystal, in BLYP."], "structure": {"cell": {"a": 3.22}, "sites": [["W", "2a", 0, 0, 0]], "relaxed_in": "BLYP", "starting_structure": "a measured one from the Crystallography Open Database"}, "values": {"bulk_modulus_in_GPa": 278, "shear_modulus_in_GPa": 128, "Young's_modulus_in_GPa": 334}, "notes_on_the_results": {"notes": ["Elastic constants in GPa (atoms relaxed under strains of about 2%): C₁₁ = 469, C₁₂ = 182, C₄₄ = 119.", "A polycrystal, by Hill's mean: bulk modulus 278 GPa, shear modulus 128 GPa, Young's modulus 334 GPa, Poisson's ratio 0.30."]}, "run_times": {"this_calculation": ["Our DFT code, BLYP relaxation in a fixed cell for the elastic constants, 2 runs (1 atom, 29×29×29 k-mesh, 1 step): 6 to 12 s each on 4 vCPUs."]}}